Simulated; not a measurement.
{"material": "amorphous Y₂O₃ on Si₃Ge", "family": "amorphous insulators on silicon, germanium and other cubic channels", "design": {"channel": "Si3Ge", "host": "Y", "guest": null, "share": 0.3, "nitrogen": 0}, "what": "one periodic stack of amorphous Y₂O₃ and Si₃Ge(001), with two interfaces", "formula": "Y44Ge24O82Si64", "method": "A stack is periodic, with two abrupt interfaces on Si₃Ge(001), and has no native oxide, interlayer, hydrogen or fixed charge. The insulator has just enough extra anions to take the electrons of the faces' cut bonds. The channel is an unstrained, ordered cell of eight atoms, and not a random alloy. The insulator was melted and quenched between the faces by the learned potential PET-MAD, with every mass set to 25 u, under restraints that keep the channel whole, its back bonds free of anions, the anions apart and the film unpolarised. Then r²SCAN relaxed it for up to about eight steps at one k-point, with the channel's inner planes held, and lined up the two sides by the potentials at their atoms. The insulator's edges are medians over 6 cells of the glass alone, which PET-MAD quenched and r²SCAN relaxed. They are from PBE0 with 1/ε∞ of exact exchange, in one snapshot of PET-MAD's zero-point and 300 K vibrations. The channel's edges are HSE06's at r²SCAN's lattice, with the valence edge raised as spin–orbit coupling raises r²SCAN's. The code is our DFT code, but for the channel's lattice and spin–orbit shift and the glass's ε∞, which are VASP's.", "check_against_measurements": {"summary": "This method failed its check, against internal photoemission from one group on 12 channels and photoemission from seven groups on silicon. Between channels, a change in the insulator's conduction edge over the channel's valence edge was 0.68 eV off (root mean square), where 0.5 was allowed and predicting no change gives 0.70. A change of insulator was 0.69 eV off for electrons, against 0.64, and 0.87 for holes, against 0.92. Without silica, both were about twice as far off as predicting no change. Against internal photoemission, the conduction edges of insulators other than silica lay 0.5 eV too low on silicon, on average, and 0.5 eV too high on germanium. Barriers for holes were 0.7 eV too high on average, and Al₂O₃'s and HfO₂'s on silicon 0.9 to 2.3 eV too high. Nine of the alloy channels weren't compared, SiGe among them. The channel's gap, which the barrier for electrons subtracts, is unchecked, as are the density, the permittivity and the bonds.", "properties": {}}, "caveats": ["The potential feels no long-range field, and it sets where the ions near the interface end up, and so the interface's dipole. Melting eight pairs again in r²SCAN moved their mean barriers by up to 0.7 eV, and the standard errors leave that out.", "A stack has a gap if r²SCAN gives it over 0.3 eV at its one k-point. The others are averaged in, and the mean is unsound if they are the majority.", "By our own rule, a cell is partly crystallised if its cations' strongest Bragg peak is over half a perfect crystal's. Glassy ones have 0.15 to 0.4 of it, and some lie between.", "The hybrid's gaps of these glasses can miss those of real films by about 2 eV either way. Silica's is 9.9 eV against a measured 8.9 (Afanas'ev and Stesmans, 2000)."], "against_photoemission": "This very pair wasn't compared. In the check's Y₂O₃ on Si, the insulator's conduction edge over the channel's valence edge is 0.13 eV below the median of 2 series of measurements (whose values span 0.4 eV), and the barrier for holes is 0.14 eV below the median of 2 series of measurements (whose values span 0.8 eV). This design may miss by another amount.", "this_stack": {"electron_barrier_ev": 1.585, "hole_barrier_ev": 2.963, "r2scan_gap_at_one_k_point_ev": 1.145}, "mean_of_all_stacks": {"electron_barrier_ev": 1.724, "hole_barrier_ev": 2.824, "percent_with_a_gap": 100.0}, "partly_crystallised": false, "strongest_bragg_peak_of_the_cations": 0.359, "mean_atom_of_the_channel_faces": {"bonds_to_insulator_anions": 2.0, "bonds_to_insulator_cations": 0.0, "bonds_along_the_face": 0.0, "share_with_under_four_bonds": 0.062}, "largest_force_left_ev_angstrom": 0.126, "quench_ps": 13.8, "structure_from_learned_potential": {"lattice_angstrom": [[10.99, 0.0, 0.0], [0.0, 10.99, 0.0], [0.0, 0.0, 31.526]], "sites_fractional": [["Si", 0.0094, 0.019, 0.4338], ["Si", 0.2238, 0.2163, 0.4405], ["Si", 0.0262, 0.5014, 0.4351], ["Si", 0.234, 0.7009, 0.4407], ["Si", 0.5237, 0.026, 0.4388], ["Si", 0.7471, 0.222, 0.4357], ["Si", 0.5212, 0.5031, 0.4428], ["Si", 0.728, 0.7168, 0.4429], ["Ge", 0.1329, 0.3628, 0.3927], ["Si", 0.3755, 0.1241, 0.396], ["Ge", 0.1262, 0.8618, 0.3991], ["Si", 0.3815, 0.6121, 0.3958], ["Ge", 0.6267, 0.3668, 0.3965], ["Si", 0.8799, 0.1242, 0.3884], ["Ge", 0.6211, 0.8653, 0.3986], ["Si", 0.8772, 0.621, 0.3963], ["Si", 0.0004, 0.2515, 0.3471], ["Ge", 0.2502, 0.9941, 0.3515], ["Si", 0.9978, 0.748, 0.351], ["Ge", 0.2539, 0.4974, 0.3489], ["Si", 0.4968, 0.2487, 0.3504], ["Ge", 0.7464, 0.9934, 0.3496], ["Si", 0.4963, 0.7465, 0.351], ["Ge", 0.751, 0.4977, 0.3505], ["Si", 0.1236, 0.1264, 0.305], ["Si", 0.3764, 0.3736, 0.305], ["Si", 0.1236, 0.6264, 0.305], ["Si", 0.3764, 0.8736, 0.305], ["Si", 0.6236, 0.1264, 0.305], ["Si", 0.8764, 0.3736, 0.305], ["Si", 0.6236, 0.6264, 0.305], ["Si", 0.8764, 0.8736, 0.305], ["Si", 0.9986, 0.0014, 0.2624], ["Si", 0.2514, 0.2486, 0.2624], ["Si", 0.9986, 0.5014, 0.2624], ["Si", 0.2514, 0.7486, 0.2624], ["Si", 0.4986, 0.0014, 0.2624], ["Si", 0.7514, 0.2486, 0.2624], ["Si", 0.4986, 0.5014, 0.2624], ["Si", 0.7514, 0.7486, 0.2624], ["Ge", 0.1236, 0.3736, 0.2188], ["Si", 0.3764, 0.1264, 0.2188], ["Ge", 0.1236, 0.8736, 0.2188], ["Si", 0.3764, 0.6264, 0.2188], ["Ge", 0.6236, 0.3736, 0.2188], ["Si", 0.8764, 0.1264, 0.2188], ["Ge", 0.6236, 0.8736, 0.2188], ["Si", 0.8764, 0.6264, 0.2188], ["Si", 0.9986, 0.2486, 0.1743], ["Ge", 0.2514, 0.0014, 0.1743], ["Si", 0.9986, 0.7486, 0.1743], ["Ge", 0.2514, 0.5014, 0.1743], ["Si", 0.4986, 0.2486, 0.1743], ["Ge", 0.7514, 0.0014, 0.1743], ["Si", 0.4986, 0.7486, 0.1743], ["Ge", 0.7514, 0.5014, 0.1743], ["Si", 0.1236, 0.1264, 0.1307], ["Si", 0.3764, 0.3736, 0.1307], ["Si", 0.1236, 0.6264, 0.1307], ["Si", 0.3764, 0.8736, 0.1307], ["Si", 0.6236, 0.1264, 0.1307], ["Si", 0.8764, 0.3736, 0.1307], ["Si", 0.6236, 0.6264, 0.1307], ["Si", 0.8764, 0.8736, 0.1307], ["Si", 0.9957, 0.0079, 0.0875], ["Si", 0.2503, 0.2498, 0.0881], ["Si", 0.9951, 0.5045, 0.0902], ["Si", 0.2538, 0.7523, 0.0863], ["Si", 0.4998, 0.9995, 0.0891], ["Si", 0.7438, 0.2576, 0.0883], ["Si", 0.4963, 0.5085, 0.0846], ["Si", 0.7454, 0.7557, 0.0879], ["Ge", 0.1157, 0.3741, 0.0478], ["Si", 0.3866, 0.1331, 0.0471], ["Ge", 0.1301, 0.8883, 0.045], ["Si", 0.3841, 0.6444, 0.0375], ["Ge", 0.6269, 0.3866, 0.0411], ["Si", 0.8657, 0.134, 0.0455], ["Ge", 0.6092, 0.8669, 0.0417], ["Si", 0.8711, 0.629, 0.0479], ["Si", 0.9675, 0.2789, 0.0035], ["Ge", 0.2766, 0.0051, 0.9982], ["Si", 0.0091, 0.747, 0.0084], ["Ge", 0.2207, 0.5213, 0.0029], ["Si", 0.5164, 0.2384, 0.0002], ["Ge", 0.7238, 0.0232, 0.9999], ["Si", 0.4445, 0.7603, 0.973], ["Ge", 0.7568, 0.5166, 0.9941], ["O", 0.2927, 0.2071, 0.6016], ["O", 0.5417, 0.2253, 0.5592], ["O", 0.8972, 0.5097, 0.7768], ["O", 0.1249, 0.3555, 0.8771], ["O", 0.6707, 0.3183, 0.8207], ["Y", 0.4832, 0.5882, 0.5429], ["Y", 0.6376, 0.8522, 0.8277], ["Y", 0.4738, 0.3033, 0.7183], ["O", 0.0001, 0.6091, 0.6942], ["O", 0.6428, 0.1169, 0.4486], ["O", 0.4284, 0.2887, 0.9643], ["O", 0.563, 0.4925, 0.7231], ["Y", 0.0549, 0.4542, 0.74], ["Y", 0.4645, 0.6291, 0.8742], ["O", 0.9606, 0.8737, 0.7128], ["O", 0.3964, 0.9787, 0.5851], ["O", 0.3277, 0.7939, 0.7483], ["Y", 0.6535, 0.4918, 0.7851], ["O", 0.1968, 0.9584, 0.8216], ["O", 0.2871, 0.4862, 0.5562], ["O", 0.2982, 0.7257, 0.4862], ["O", 0.3797, 0.8968, 0.9735], ["Y", 0.9561, 0.2646, 0.5271], ["O", 0.7963, 0.9833, 0.952], ["O", 0.222, 0.0718, 0.9502], ["O", 0.6623, 0.2518, 0.7378], ["O", 0.5034, 0.4833, 0.604], ["O", 0.81, 0.0783, 0.6765], ["O", 0.1854, 0.0846, 0.7351], ["O", 0.6635, 0.6707, 0.8796], ["Y", 0.1882, 0.0209, 0.5963], ["Y", 0.3318, 0.962, 0.7099], ["Y", 0.9695, 0.2769, 0.8359], ["O", 0.3124, 0.4209, 0.6985], ["Y", 0.0689, 0.7899, 0.6593], ["O", 0.6359, 0.7674, 0.6251], ["O", 0.9831, 0.8879, 0.6081], ["Y", 0.6256, 0.5922, 0.6631], ["Y", 0.506, 0.244, 0.8473], ["O", 0.4208, 0.6528, 0.6687], ["Y", 0.9783, 0.8973, 0.5331], ["O", 0.7258, 0.7156, 0.7038], ["Y", 0.3583, 0.3095, 0.542], ["O", 0.0235, 0.2271, 0.9597], ["Y", 0.8932, 0.0654, 0.6107], ["O", 0.3494, 0.7096, 0.5766], ["Y", 0.4734, 0.1329, 0.6251], ["O", 0.9211, 0.1022, 0.7901], ["O", 0.887, 0.3967, 0.9866], ["Y", 0.1733, 0.6611, 0.5473], ["Y", 0.9897, 0.0717, 0.7185], ["O", 0.6931, 0.5612, 0.5535], ["Y", 0.2364, 0.1508, 0.7977], ["O", 0.1756, 0.8789, 0.5431], ["Y", 0.7159, 0.1287, 0.7879], ["Y", 0.3775, 0.8779, 0.5251], ["O", 0.7975, 0.212, 0.5713], ["Y", 0.7696, 0.7788, 0.9287], ["O", 0.3663, 0.6884, 0.9368], ["O", 0.1117, 0.12, 0.4497], ["O", 0.3986, 0.2641, 0.7867], ["O", 0.629, 0.6053, 0.4547], ["Y", 0.1918, 0.2463, 0.6695], ["O", 0.9707, 0.4301, 0.476], ["O", 0.7792, 0.4544, 0.6461], ["O", 0.9894, 0.1088, 0.8765], ["Y", 0.694, 0.9082, 0.6948], ["Y", 0.9832, 0.9452, 0.8353], ["O", 0.2419, 0.6335, 0.8589], ["Y", 0.0087, 0.026, 0.937], ["O", 0.5098, 0.9583, 0.6727], ["O", 0.7865, 0.7478, 0.4887], ["O", 0.6875, 0.9406, 0.7626], ["O", 0.9663, 0.6301, 0.9072], ["O", 0.5879, 0.7682, 0.9636], ["Y", 0.7765, 0.2805, 0.6858], ["O", 0.9681, 0.6946, 0.5435], ["O", 0.1244, 0.3171, 0.7926], ["Y", 0.438, 0.8149, 0.6263], ["O", 0.4728, 0.4527, 0.4883], ["Y", 0.2089, 0.7546, 0.8024], ["O", 0.7782, 0.9638, 0.5573], ["O", 0.7288, 0.68, 0.7962], ["O", 0.1944, 0.4682, 0.9501], ["O", 0.0297, 0.1002, 0.5579], ["O", 0.1301, 0.6398, 0.6158], ["Y", 0.98, 0.5046, 0.6273], ["Y", 0.2737, 0.2878, 0.9201], ["Y", 0.6738, 0.1104, 0.525], ["O", 0.6165, 0.1396, 0.9834], ["O", 0.4411, 0.8228, 0.8546], ["O", 0.2581, 0.2596, 0.4874], ["O", 0.3731, 0.1608, 0.6853], ["Y", 0.7154, 0.7734, 0.5622], ["O", 0.1155, 0.6517, 0.9909], ["Y", 0.8687, 0.6222, 0.8439], ["O", 0.8814, 0.4258, 0.8672], ["Y", 0.2615, 0.4493, 0.827], ["O", 0.1234, 0.6041, 0.4555], ["O", 0.122, 0.8825, 0.8998], ["Y", 0.1522, 0.694, 0.918], ["Y", 0.3034, 0.5201, 0.6291], ["O", 0.0694, 0.0976, 0.65], ["O", 0.4862, 0.008, 0.4881], ["O", 0.3257, 0.149, 0.8673], ["Y", 0.859, 0.5586, 0.515], ["O", 0.6034, 0.268, 0.6496], ["O", 0.0042, 0.7555, 0.8061], ["Y", 0.6747, 0.3732, 0.5901], ["O", 0.9299, 0.983, 0.4742], ["O", 0.9257, 0.429, 0.5636], ["Y", 0.8823, 0.7051, 0.7446], ["O", 0.7915, 0.2448, 0.485], ["Y", 0.3073, 0.9578, 0.8825], ["Y", 0.3819, 0.5968, 0.7354], ["O", 0.2453, 0.8897, 0.6541], ["O", 0.4616, 0.5541, 0.8049], ["O", 0.5447, 0.7788, 0.5353], ["O", 0.2061, 0.5656, 0.7712], ["O", 0.9811, 0.2878, 0.7065], ["O", 0.9547, 0.8168, 0.9679], ["O", 0.3965, 0.4003, 0.8773], ["Y", 0.9893, 0.4361, 0.9224], ["O", 0.8204, 0.8582, 0.8653], ["O", 0.1347, 0.4017, 0.6364], ["O", 0.5972, 0.062, 0.8369]]}, "structure_after_r2scan": {"lattice_angstrom": [[10.99, 0.0, 0.0], [0.0, 10.99, 0.0], [0.0, 0.0, 31.526]], "sites_fractional": [["Si", 0.0125, 0.0203, 0.4318], ["Si", 0.2286, 0.2165, 0.4392], ["Si", 0.0266, 0.5059, 0.4347], ["Si", 0.241, 0.7001, 0.4396], ["Si", 0.5258, 0.0246, 0.436], ["Si", 0.7481, 0.2208, 0.4339], ["Si", 0.5189, 0.5033, 0.4385], ["Si", 0.7246, 0.7183, 0.4406], ["Ge", 0.1324, 0.3646, 0.3932], ["Si", 0.3776, 0.125, 0.3947], ["Ge", 0.1306, 0.8619, 0.3992], ["Si", 0.3814, 0.6121, 0.3931], ["Ge", 0.6294, 0.366, 0.3952], ["Si", 0.8824, 0.1245, 0.3872], ["Ge", 0.6219, 0.866, 0.3965], ["Si", 0.878, 0.6232, 0.3962], ["Si", 0.0018, 0.2531, 0.3467], ["Ge", 0.2513, 0.9953, 0.3508], ["Si", 0.9997, 0.749, 0.3508], ["Ge", 0.2519, 0.4969, 0.3478], ["Si", 0.4982, 0.2489, 0.3494], ["Ge", 0.7475, 0.9951, 0.3486], ["Si", 0.4966, 0.7471, 0.3495], ["Ge", 0.7528, 0.4995, 0.3499], ["Si", 0.1236, 0.1264, 0.305], ["Si", 0.3764, 0.3736, 0.305], ["Si", 0.1236, 0.6264, 0.305], ["Si", 0.3764, 0.8736, 0.305], ["Si", 0.6236, 0.1264, 0.305], ["Si", 0.8764, 0.3736, 0.305], ["Si", 0.6236, 0.6264, 0.305], ["Si", 0.8764, 0.8736, 0.305], ["Si", 0.9986, 0.0014, 0.2624], ["Si", 0.2514, 0.2486, 0.2624], ["Si", 0.9986, 0.5014, 0.2624], ["Si", 0.2514, 0.7486, 0.2624], ["Si", 0.4986, 0.0014, 0.2624], ["Si", 0.7514, 0.2486, 0.2624], ["Si", 0.4986, 0.5014, 0.2624], ["Si", 0.7514, 0.7486, 0.2624], ["Ge", 0.1236, 0.3736, 0.2188], ["Si", 0.3764, 0.1264, 0.2188], ["Ge", 0.1236, 0.8736, 0.2188], ["Si", 0.3764, 0.6264, 0.2188], ["Ge", 0.6236, 0.3736, 0.2188], ["Si", 0.8764, 0.1264, 0.2188], ["Ge", 0.6236, 0.8736, 0.2188], ["Si", 0.8764, 0.6264, 0.2188], ["Si", 0.9986, 0.2486, 0.1743], ["Ge", 0.2514, 0.0014, 0.1743], ["Si", 0.9986, 0.7486, 0.1743], ["Ge", 0.2514, 0.5014, 0.1743], ["Si", 0.4986, 0.2486, 0.1743], ["Ge", 0.7514, 0.0014, 0.1743], ["Si", 0.4986, 0.7486, 0.1743], ["Ge", 0.7514, 0.5014, 0.1743], ["Si", 0.1236, 0.1264, 0.1307], ["Si", 0.3764, 0.3736, 0.1307], ["Si", 0.1236, 0.6264, 0.1307], ["Si", 0.3764, 0.8736, 0.1307], ["Si", 0.6236, 0.1264, 0.1307], ["Si", 0.8764, 0.3736, 0.1307], ["Si", 0.6236, 0.6264, 0.1307], ["Si", 0.8764, 0.8736, 0.1307], ["Si", 0.9944, 0.009, 0.0878], ["Si", 0.2514, 0.2492, 0.0881], ["Si", 0.996, 0.5039, 0.0897], ["Si", 0.2487, 0.7533, 0.0878], ["Si", 0.4981, 0.9956, 0.0862], ["Si", 0.7426, 0.2587, 0.0876], ["Si", 0.497, 0.5051, 0.0849], ["Si", 0.7494, 0.75, 0.087], ["Ge", 0.1162, 0.3716, 0.0471], ["Si", 0.3855, 0.134, 0.0453], ["Ge", 0.1264, 0.8898, 0.0456], ["Si", 0.3707, 0.6349, 0.0411], ["Ge", 0.626, 0.3854, 0.0393], ["Si", 0.8695, 0.1379, 0.0449], ["Ge", 0.6318, 0.8757, 0.038], ["Si", 0.873, 0.6257, 0.0457], ["Si", 0.9712, 0.2793, 0.0021], ["Ge", 0.2699, 0.0077, 0.9987], ["Si", 0.0117, 0.7481, 0.0077], ["Ge", 0.2166, 0.5184, 0.0027], ["Si", 0.5174, 0.2353, 0.998], ["Ge", 0.7355, 0.0343, 0.9968], ["Si", 0.433, 0.758, 0.9822], ["Ge", 0.7577, 0.5143, 0.9922], ["O", 0.2903, 0.2036, 0.6012], ["O", 0.5413, 0.2126, 0.558], ["O", 0.9187, 0.5158, 0.7748], ["O", 0.1242, 0.3562, 0.8753], ["O", 0.6671, 0.3135, 0.8186], ["Y", 0.4744, 0.5903, 0.5367], ["Y", 0.637, 0.8475, 0.8296], ["Y", 0.4745, 0.297, 0.717], ["O", 0.9993, 0.6101, 0.6918], ["O", 0.644, 0.1157, 0.4465], ["O", 0.4315, 0.2818, 0.9605], ["O", 0.5649, 0.4863, 0.7239], ["Y", 0.0672, 0.4526, 0.7363], ["Y", 0.4518, 0.6334, 0.8759], ["O", 0.9449, 0.8741, 0.7067], ["O", 0.3881, 0.9745, 0.5841], ["O", 0.3322, 0.7885, 0.7442], ["Y", 0.646, 0.4927, 0.7878], ["O", 0.1988, 0.9614, 0.8182], ["O", 0.2557, 0.4815, 0.551], ["O", 0.3103, 0.7189, 0.4852], ["O", 0.3694, 0.8925, 0.9773], ["Y", 0.954, 0.2695, 0.5265], ["O", 0.8023, 0.983, 0.9489], ["O", 0.2229, 0.0674, 0.948], ["O", 0.66, 0.234, 0.7352], ["O", 0.4726, 0.4514, 0.5875], ["O", 0.8063, 0.0793, 0.6731], ["O", 0.1828, 0.0802, 0.7315], ["O", 0.6285, 0.7229, 0.888], ["Y", 0.1834, 0.0162, 0.5946], ["Y", 0.3325, 0.957, 0.7065], ["Y", 0.9739, 0.2748, 0.8335], ["O", 0.3073, 0.4157, 0.6995], ["Y", 0.066, 0.7887, 0.6562], ["O", 0.651, 0.7663, 0.6282], ["O", 0.9898, 0.8918, 0.6044], ["Y", 0.6344, 0.5935, 0.6672], ["Y", 0.504, 0.2392, 0.8468], ["O", 0.4304, 0.6391, 0.6635], ["Y", 0.9748, 0.9005, 0.5304], ["O", 0.7201, 0.7111, 0.71], ["Y", 0.3571, 0.3136, 0.5432], ["O", 0.0288, 0.2276, 0.958], ["Y", 0.8924, 0.0665, 0.6087], ["O", 0.3388, 0.6944, 0.5772], ["Y", 0.4714, 0.1279, 0.6233], ["O", 0.9215, 0.1015, 0.7876], ["O", 0.8871, 0.3927, 0.9833], ["Y", 0.1618, 0.6585, 0.544], ["Y", 0.9865, 0.0732, 0.716], ["O", 0.6811, 0.5622, 0.5522], ["Y", 0.2388, 0.1497, 0.7938], ["O", 0.1729, 0.8777, 0.5387], ["Y", 0.7143, 0.1225, 0.7878], ["Y", 0.3731, 0.8814, 0.5236], ["O", 0.7948, 0.2135, 0.5699], ["Y", 0.7875, 0.7833, 0.9248], ["O", 0.3819, 0.6888, 0.9403], ["O", 0.1153, 0.1206, 0.4472], ["O", 0.406, 0.2523, 0.7842], ["O", 0.6234, 0.6081, 0.4512], ["Y", 0.1943, 0.243, 0.6671], ["O", 0.9707, 0.4361, 0.4759], ["O", 0.7724, 0.4546, 0.6442], ["O", 0.994, 0.1087, 0.8739], ["Y", 0.6973, 0.905, 0.6946], ["Y", 0.9919, 0.9443, 0.8324], ["O", 0.237, 0.6285, 0.8608], ["Y", 0.0137, 0.028, 0.9349], ["O", 0.5108, 0.9521, 0.6694], ["O", 0.7718, 0.7499, 0.4879], ["O", 0.6906, 0.9353, 0.7629], ["O", 0.9674, 0.6309, 0.9054], ["O", 0.5803, 0.7839, 0.9896], ["Y", 0.7719, 0.2781, 0.6842], ["O", 0.9561, 0.6983, 0.5403], ["O", 0.1285, 0.3157, 0.79], ["Y", 0.4469, 0.8075, 0.6217], ["O", 0.4682, 0.4548, 0.4837], ["Y", 0.2316, 0.7581, 0.8032], ["O", 0.7779, 0.9621, 0.5563], ["O", 0.7347, 0.6682, 0.8034], ["O", 0.1956, 0.4701, 0.9486], ["O", 0.0276, 0.1026, 0.5555], ["O", 0.1166, 0.6384, 0.6123], ["Y", 0.9756, 0.5001, 0.6265], ["Y", 0.272, 0.2867, 0.9191], ["Y", 0.6754, 0.1082, 0.5233], ["O", 0.6191, 0.1387, 0.9796], ["O", 0.4103, 0.8167, 0.8478], ["O", 0.2688, 0.2545, 0.4861], ["O", 0.3737, 0.1553, 0.6836], ["Y", 0.7168, 0.7713, 0.5633], ["O", 0.1175, 0.6514, 0.9903], ["Y", 0.9005, 0.6194, 0.8378], ["O", 0.8863, 0.4265, 0.8637], ["Y", 0.2583, 0.4494, 0.8271], ["O", 0.1266, 0.6078, 0.4541], ["O", 0.1208, 0.8828, 0.8956], ["Y", 0.1491, 0.6977, 0.9191], ["Y", 0.2958, 0.5221, 0.6225], ["O", 0.0665, 0.0978, 0.6479], ["O", 0.4892, 0.9986, 0.4851], ["O", 0.3212, 0.1518, 0.8646], ["Y", 0.8484, 0.5587, 0.5132], ["O", 0.5947, 0.2736, 0.6481], ["O", 0.0179, 0.759, 0.8017], ["Y", 0.6626, 0.3699, 0.5882], ["O", 0.9287, 0.9865, 0.4715], ["O", 0.9183, 0.4334, 0.5622], ["Y", 0.8909, 0.7053, 0.7431], ["O", 0.7914, 0.2473, 0.4831], ["Y", 0.3023, 0.9624, 0.8803], ["Y", 0.3816, 0.5902, 0.7328], ["O", 0.2438, 0.8833, 0.6517], ["O", 0.4602, 0.5574, 0.8049], ["O", 0.5348, 0.7847, 0.546], ["O", 0.2111, 0.5664, 0.7707], ["O", 0.9756, 0.2877, 0.7041], ["O", 0.9695, 0.8173, 0.9647], ["O", 0.3954, 0.3978, 0.8753], ["Y", 0.9893, 0.4347, 0.9206], ["O", 0.8331, 0.8505, 0.8627], ["O", 0.1336, 0.4022, 0.636], ["O", 0.5945, 0.0537, 0.8376]]}, "definitions": "The barrier for holes is the channel's valence edge less the insulator's, and that for electrons is the insulator's conduction edge less the channel's. By our own rule, the glass's valence edge passes over one filled level for every 20 anions, which in oxides usually puts it 0.2 to 0.7 eV under the highest, and with nitrogen can put it further. Its conduction edge passes over up to as many empty levels that are spread over fewer than ten atoms.", "run_times": ["r²SCAN and HSE06 on the channel's crystal in our DFT code (8 atoms): 120 s on 16 vCPUs (Intel Xeon).", "melt, quench and vibrations of the glass with PET-MAD, 6 runs (100 atoms): 794 to 1,457 s each on 4 vCPUs (AMD EPYC, Intel Xeon).", "r²SCAN relaxation of the glass in our DFT code, 6 runs (100 atoms): 71 to 793 s each on 16 vCPUs (AMD EPYC, Intel Xeon).", "levels of the glass in our DFT code, once with HSE06 and twice with dielectric-dependent PBE0, 6 runs (100 atoms): 268 to 374 s each on 16 vCPUs (AMD EPYC, Intel Xeon).", "melt and quench of the insulator on the channel with PET-MAD, 10 runs (214 atoms): 594 to 1,155 s each on 16 vCPUs (AMD EPYC, Intel Xeon).", "r²SCAN relaxation of the stack in our DFT code, 10 runs (214 atoms): 124 to 294 s each on 16 vCPUs (AMD EPYC, Intel Xeon)."]}